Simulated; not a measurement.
{"formula": "Tl2ScGaI6", "space_group": "R3", "property": "Bader charges", "method": {"name": "r²SCAN+rVV10, with Bader's analysis of the density", "program": "our DFT code", "known_error": "In our tests on over 100 crystals, our DFT code's and VASP's mean charges of an element differed by 0.01 e in the median, and by about 0.3 e at most, in perchlorates, where our DFT code's match a calculation with all the electrons."}, "notes": ["A Bader charge is not an oxidation state: in a salt it's usually smaller, and in an alloy it also counts how the atoms share the space.", "Our own script averages the atoms' charges, and gives any maximum of the density on a bond between two like atoms of a non-metal or metalloid to those atoms.", "The values leave out spin–orbit coupling.", "The remaining notes are on the crystal's structure and ground state.", "The gap of a halide in r²SCAN+rVV10 is typically 25 to 35% too narrow, by our tests."], "values": {"mean_charges_e": {"Tl": 0.64, "Sc": 1.79, "Ga": 0.58, "I": -0.61}, "mean_basin_volumes_Å3": {"Tl": 35.7, "Sc": 11.5, "Ga": 23.0, "I": 48.8}}, "structure": {"cell": {"a": 8.334, "c": 19.922}, "sites": [["Tl", "3a", 0, 0, 0], ["Tl", "3a", 0, 0, 0.4844], ["Sc", "3a", 0, 0, 0.705], ["Ga", "3a", 0, 0, 0.21], ["I", "9b", 0.0203, 0.4193, 0.4525], ["I", "9b", 0.0819, 0.7191, 0.2863]], "relaxed_in": "r²SCAN+rVV10", "starting_structure": "a calculated one from the Alexandria database"}, "ground_state": {"method": "r²SCAN+rVV10", "program": "our DFT code", "energy_above_hull_meV_per_atom": 72, "magnetic_order": "none"}, "run_times": {"this_property": ["Our DFT code, r²SCAN+rVV10 single point with Bader charges (10 atoms, 98 k-points): 60 s on 4 vCPUs (Intel Xeon)."]}}